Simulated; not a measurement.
{"formula": "La2Pt6ZnP", "space_group": "Pmmn", "property": "plasma frequency and Fermi velocity", "method": {"name": "r²SCAN", "program": "The DFT code and BoltzTraP2 26.3.1", "known_error": "In our tests on 28 metals, its plasma frequencies missed the measured ones by 13% in the median and were mostly too high, most of all in the magnets Fe and FeSn, at 1.7 and 2.6 times the measured."}, "notes": ["BoltzTraP2 interpolated the bands from 1632 irreducible k-points. The sums over the Fermi surface are at 300 K, without spin–orbit coupling. The plasma frequency is Drude's, unscreened. All electrons are taken to have one mean free path λ, which isn't calculated. Correlations that make electrons heavier are left out."], "structure": {"origin_choice": 2, "cell": {"a": 5.554, "b": 8.685, "c": 8.177}, "sites": [["La", "4e", 0.25, 0.5137, 0.2242], ["Pt", "4e", 0.25, 0.5025, 0.6122], ["Pt", "4f", 0.0021, 0.25, 0.0374], ["Pt", "4f", 0.0035, 0.25, 0.5114], ["Zn", "2a", 0.25, 0.25, 0.7804], ["P", "2b", 0.25, 0.75, 0.7334]], "relaxed_in": "r²SCAN", "starting_structure": "a calculated one from the Alexandria database"}, "values": {"plasma_frequency_eV": 3.04, "rms_fermi_velocity_1e5_m_per_s": 3.59, "resistivity_times_mean_free_path_1e-16_ohm_m2": 21.0, "lowest_plasma_frequency_eV": 2.81, "highest_plasma_frequency_eV": 3.21, "resistivity_times_mean_free_path_along_best_axis_1e-16_ohm_m2": 20.1, "resistivity_times_mean_free_path_along_worst_axis_1e-16_ohm_m2": 22.4}, "ground_state": {"method": "r²SCAN", "program": "dft", "energy_above_hull_meV_per_atom": 68, "magnetic_order": "none"}, "notes_on_the_results": {"notes": ["The plasma frequency is 3.21 eV along c, 3.09 along a and 2.81 along b, with a root mean square of 3.04. On their own k-mesh, these sums have 0.54 states per eV and atom at the Fermi level.", "The resistivity times λ is 20.1 × 10⁻¹⁶ Ω m² along c, 20.6 along a and 22.4 along b, with a harmonic mean of 21.0."]}, "run_times": {"this_property": ["r²SCAN single point with band energies, 12 runs (20 atoms, 120 k-points): from 17 s (bands at 48 k-points) to 2.2 min (bands at 320 k-points) on 16 vCPUs (Intel Xeon), summing to 16 min.", "BoltzTraP2, band interpolation and Boltzmann transport, 5 runs (20 atoms, 9 bands): from 4 s (48 irreducible k-points) to 14 s (1,632 irreducible k-points) on 4 vCPUs (Intel Xeon), summing to 30 s.", "Together these used 4.4 vCPU-hours."]}}